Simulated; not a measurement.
{"formula": "NaHF2", "space_group": "Pnnm", "property": "surface energy and band edges", "of": {"face": "(0 1 0)", "termination": "F, with NaH at 0.65 Å beneath it as cut"}, "method": {"name": "r²SCAN on a slab, with HSE06 for the band edges that are marked so", "program": "dft", "known_error": "In our tests on ten faces, ionisation energies were on average 0.4 eV off in HSE06 and 0.8 in r²SCAN, and up to 1.1 and 1.7 too low (MgO), and seven faces' affinities 0.3 and 0.4 eV off on average, and up to 0.9 and 1.2; the surface energy is untested."}, "notes": ["The band edges are the crystal's own, and leave out the face's states in the gap.", "The cut breaks 12.6 Na–F (2.30 Å) bonds per nm², for the two new faces together.", "The slab is bare and stoichiometric. A learned potential (PET-OMat) chose its cut and starting positions, from which r²SCAN relaxed it, with its middle held. A reconstruction may have been missed.", "The remaining notes are on the crystal's structure and ground state.", "The gap of a halide in r²SCAN is typically 25 to 35% too narrow, by our tests."], "caution": "Some of these results are doubtful; see the notes after them.", "values": {"surface_energy_J_per_m2": 0.26, "ionisation_energy_eV": 9.23, "electron_affinity_eV": 1.12, "ionisation_energy_hse06_eV": 10.32, "electron_affinity_hse06_eV": 0.82, "gap_at_face_eV": 7.98, "filled_surface_states_above_valence_top_eV": 0.14, "tensile_surface_stress_averaged_over_directions_N_per_m": -0.2, "outer_atoms_move_out_from_slab_middle_A": {"F": -0.06}}, "structure": {"cell": {"a": 4.689, "b": 5.495, "c": 3.378}, "sites": [["Na", "2a", 0, 0, 0], ["H", "2c", 0, 0.5, 0], ["F", "4g", 0.1989, 0.3819, 0]], "relaxed_in": "r²SCAN", "starting_structure": "a calculated one from the Materials Cloud three-dimensional crystals database, as copied in the data set Massive Atomic Diversity", "slab": {"atoms": 32, "thickness_A": 22.0, "surface_cell": {"a": 3.38, "b": 4.69, "gamma": 90.0}}}, "ground_state": {"method": "r²SCAN", "program": "dft", "energy_above_hull_meV_per_atom": 0, "magnetic_order": "none"}, "notes_on_the_results": {"notes": ["The gap is wider than any in our tests, so the band edges may be off by more than in those."]}, "run_times": {"this_property": ["The learned potential PET-OMat, first guess at the structure, which DFT may not use (8 atoms): 10 s on 4 vCPUs (AMD EPYC).", "The learned potential PET-OMat, screening and relaxations of candidate slabs, 3 runs (at most 128 atoms): from 50 s (1 face) to 5.9 min (12 faces) on 16 vCPUs (AMD EPYC), summing to 7.7 min.", "r²SCAN relaxation in a fixed cell, 6 runs (cell with vacuum): from 7 s (32 atoms, 9 k-points, 5 steps) to 14 s (48 atoms, 12 k-points, 5 steps) on 16 vCPUs, summing to 58 s.", "r²SCAN single point, 10 runs: from 5 s (8 atoms, 150 k-points) to 19 s (32 atoms, 20 k-points, cell with vacuum) on 4 vCPUs, summing to 1.7 min.", "r²SCAN single point, 2 runs (48 atoms, cell with vacuum): 19 s (16 k-points) and 20 s (20 k-points) on 16 vCPUs (Intel Xeon).", "r²SCAN single point with band energies, 3 runs (cell with vacuum): from 12 s (32 atoms, 30 k-points, bands at 37 k-points) to 27 s (48 atoms, 20 k-points, bands at 28 k-points) on 16 vCPUs, summing to 56 s.", "r²SCAN single point with band energies, 2 runs (8 atoms, bands at 1 k-point): 4 s (64 k-points) and 4 s (72 k-points) on 4 vCPUs (AMD EPYC).", "HSE06 single point with band energies (8 atoms, 64 k-points, bands at 1 k-point): 9 s on 16 vCPUs (AMD EPYC).", "HSE06 single point, 3 runs (cell with vacuum): from 13 s (32 atoms, 9 k-points) to 24 s (24 atoms, 12 k-points) on 16 vCPUs, summing to 56 s.", "Together these used 3.1 vCPU-hours.", "These runs were for 3 cuts of its faces together."]}}